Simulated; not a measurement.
{"formula": "Y6CN2S2", "space_group": "C2/m", "property": "optical response and colour of a metal", "method": {"name": "r²SCAN", "program": "dft", "known_error": "In our tests on 21 metals, its reflectance near 633 nm missed the measured one by 4 percentage points in the median, but by 19 to 28 in copper, TiN and AuAl₂, and in an earlier test by 38 in VN."}, "notes": ["The spectrum is that of independent particles, without local fields or spin–orbit coupling. The free electrons' damping isn't calculated, but taken as 0.1 eV. The transitions between bands are smeared by 0.1 eV, and their lifetimes, which would smooth peaks and dips, are left out.", "A reflectance is a flat surface's at normal incidence, and the colour is that of its mirror reflection in daylight. They and ε are means over polarisations. The film is free-standing and has that mean ε, and the sunlight is AM1.5G. The sphere is far smaller than the wavelength, and a value for a range is a mean over photon energy. The dip is the lowest clear local minimum from 390 to 750 nm, and its place is only rough.", "The lowest plasmon is taken as the first energy at which ε₁ rises through zero with an ε₂ under 2, or under 5 if that zero is sharp. The strongest peak of energy loss can lie far higher. Over 8 eV ε₁ often grazes zero, so the plasmon can be many eV wide, and another zero could have counted. Its energy hasn't been tested against measurement."], "values": {"unscreened_plasma_energy_of_free_electrons_eV": 3.13, "least_unscreened_plasma_energy_over_polarisations_eV": 2.69, "polarisation_of_plasmon_and_onset": "in the direction in which the crystal conducts best", "lowest_plasmon_eV": 14.46, "interband_onset_eV": null, "reflectance_percent": {"450 nm": 22, "550 nm": 30, "633 nm": 33, "650 nm": 32}, "permittivity_at_633_nm": {"ε1": 2.6, "ε2": 7.6}, "dip_in_reflectance": {"wavelength_nm": 430, "reflectance_percent": 21}, "interband_ε2": {"0.5 eV": 24, "0.75 eV": 12, "1 eV": 11, "1.25 eV": 10, "1.5 eV": 8.0, "2 eV": 7.4, "3 eV": 4.3, "5 eV": 5.3}, "colour_CIELAB": {"L*": 62, "a*": -1, "b*": 11, "C*": 11}, "sunlight_absorbed_by_an_opaque_piece_percent": 62, "daylight_through_a_10_nm_film_percent": 53, "width_of_hyperbolic_range_eV": 0.0, "absorption_of_a_small_sphere_in_water_um2_per_um3": {"400 to 700 nm": 20, "700 to 1350 nm": 13}, "mean_interband_ε2_from_800_to_2500_nm": 12}, "structure": {"cell": {"a": 6.435, "b": 10.972, "c": 6.296, "beta": 109.3}, "sites": [["Y", "4i", 0.2051, 0, 0.7426], ["Y", "8j", 0.2369, 0.1649, 0.2697], ["C", "2a", 0, 0, 0], ["N", "4h", 0, 0.1671, 0.5], ["S", "4g", 0, 0.337, 0]], "relaxed_in": "r²SCAN", "starting_structure": "a calculated one from the Alexandria database"}, "ground_state": {"method": "r²SCAN", "program": "dft", "energy_above_hull_meV_per_atom": 88, "magnetic_order": "none"}, "notes_on_the_results": {"notes": ["The free electrons' plasma energy is 3.13 eV (3.4 at 28° from a, 3.3 along b and 2.7 at 47° from c). The plasmon is given for light polarised in the direction in which the crystal conducts best. That polarisation's ε₁ first rises through zero at 1.51 eV, but with an ε₂ of 7.5 that is too damped to count as a plasmon. The lowest zero that is sharp, or has little loss, is the plasmon at 14.46 eV.", "For light polarised in the direction in which the crystal conducts best, the ε₂ of the transitions between bands is already over 1 at 0.3 eV, the lowest energy that is looked at, so no onset is given. A clear window, in which it stays under 1 just above the plasmon, is looked for only where the plasmon lies under 5 eV.", "At 633 nm, depending on the polarisation, the reflectance runs from 32 to 34%, a contrast of 2 points.", "Between 0.5 and 5 eV, a small sphere of it in water absorbs with its most prominent peak at 2.60 eV, where its cross-section for each volume is 24 μm² per μm³ and ε is 1.8 + 5.4i for the polarisation that absorbs most. By 5 eV that cross-section has risen further, to 37. The sphere's plasmon needs ε₁ near −3.5 and a small ε₂.", "From 0.93 eV to 1.61 eV, ε₁ is negative for one polarisation and positive for another, and that is the widest of several such stretches. But to count as hyperbolic it has to be larger in size than ε₂ in both, and no such range is 0.05 eV wide. Within that stretch it comes nearest at 1.50 eV, where ε is −1.9 + 7.6i along c and 2.0 + 8.1i perpendicular to the bc plane."]}, "run_times": {"this_property": ["r²SCAN single point with independent-particle optics (11 atoms, 288 k-points, 139 bands, k·p interpolation between the k-points): 39 s on 16 vCPUs (AMD EPYC)."]}}